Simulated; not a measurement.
{"formula": "Mg2Fe3P", "space_group": "R-3m", "property": "orbital make-up of the electronic states", "method": {"name": "r²SCAN, with Löwdin's projections of the states", "program": "our DFT code", "known_error": "In our tests on 61 crystals, our DFT code and VASP agreed within 0.05 eV on a centre and 1 point on a share nine times in ten, but another choice of orbitals often changes a share by 10 to 60% of itself, and typically moves a centre by 0.1 eV, or by 0.3 for an early metal's d and 0.7 for a metal's p."}, "notes": ["Our DFT code projects the states on free atoms' orbitals, made orthogonal by Löwdin's method, and our own script averages over energy, so counts and shares are approximate.", "A shell's centre is the mean energy of the middle 80% of its filled states, over all its element's atoms, and its marks are the means around their 10% and 90% points. Its count includes its share of the bonds, so a formally empty shell has one too.", "Energies are from the Fermi level, and states are counted down to −12 eV, or −17 for P 3p. A shell may have gaps between its marks, so its centre is a mean and needn't be a level. Weight in a distant band can pull a mark far out, and the centre too.", "Densities of states are of both spins, and are converged to about 5%, except beside narrow peaks and in dips. Those at the Fermi level are averaged over about 0.1 eV, so beside a steep edge they take in its tail.", "The rest of the states lies in shells that aren't named, such as most elements' outer s, or in no orbital, as between the atoms. Most metals' empty p shells aren't projected on, so their neighbours' counts and shares take in part of that weight.", "The remaining notes are on the crystal's structure and ground state.", "r²SCAN puts the magnetic metals Cr, Fe and Co too low in energy beside many of their compounds, so one that has been made can seem unstable, most of all where that element is among its competing phases.", "r²SCAN can give a metal moments that are too large, or that the real one lacks, and can choose the wrong order."], "values": {"filled_shells": {"Fe 3d": {"electrons_per_atom": 6.9, "centre_eV": -2.48, "lower_mark_eV": -4.4, "upper_mark_eV": -0.8}, "P 3p": {"electrons_per_atom": 4.1, "centre_eV": -5.16, "lower_mark_eV": -7.0, "upper_mark_eV": -2.1}}, "states_at_the_fermi_level_per_eV_per_atom": 0.67, "mean_states_per_eV_per_atom_in_ranges_from_the_fermi_level": {"−1.5 to 0 eV": 0.74, "−0.3 to 0 eV": 0.59, "0 to 0.3 eV": 0.52, "0 to 1.5 eV": 0.55}, "shares_at_the_fermi_level_percent": {"Fe 3d": 65, "P 3p": 5, "the rest": 31}, "states_at_the_fermi_level_per_eV_per_atom_of_its_element": {"Fe 3d": 0.86, "P 3p": 0.18}}, "structure": {"cell": {"a": 5.006, "c": 11.263}, "sites": [["Mg", "6c", 0, 0, 0.3764], ["Fe", "9d", 0.5, 0, 0.5], ["P", "3a", 0, 0, 0]], "relaxed_in": "r²SCAN", "starting_structure": "a calculated one from the Alexandria database"}, "ground_state": {"method": "r²SCAN", "program": "our DFT code", "energy_above_hull_meV_per_atom": 183, "magnetic_order": "antiferromagnetic"}, "notes_on_the_results": {"notes": ["Within 1.5 eV of the Fermi level the density of states, per eV and atom and averaged over about 0.1 eV, is highest (0.98) at −1.15 eV. Within 1.5 eV of the Fermi level it is lowest (0.28) at +0.70 eV."]}, "run_times": {"this_property": ["Our DFT code, r²SCAN single point with density of states (12 atoms, 8×8×8 k-mesh, 16×16×16 k-mesh for the density of states, spin-polarised): 49 s on 16 vCPUs (AMD EPYC)."]}}